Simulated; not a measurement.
{"formula": "BaCa3Al8", "space_group": "P3m1", "property": "relaxed structure and formation energy", "method": {"name": "r²SCAN", "program": "dft", "known_error": "On alloys and other crystals with few anions or none in our tests, it missed measured formation enthalpies by 0.05 eV per atom and volumes by 1.5% on average. Its competing phases and elements may have used any of our builds. Put on one zero, their energies agreed within 0.13 meV per atom in nine of ten, but about one magnetic run in fifty ended in another state."}, "notes": ["A learned potential took the relaxation's first steps, and DFT finished it. No distortion of lower symmetry was looked for, except any that an order of spins or orbitals brings, so the crystal may be unstable against one.", "The hull is built from a list of measured and predicted phases of these elements, in the same method. Most of those were relaxed by a learned potential and then loosely by DFT, which in a few left the potential's cell as it was.", "The states at the Fermi level are averaged over about 0.1 eV.", "A label such as Ca1 counts that element's sites, in the structure's order.", "The formation energy is relative to bcc Ba, fcc Ca and fcc Al."], "caution": "Some of these results are doubtful; see the notes after them.", "structure": {"cell": {"a": 5.747, "c": 9.429}, "sites": [["Ba", "1a", 0, 0, 0], ["Ca", "1a", 0, 0, 0.368], ["Ca", "1b", "1/3", "2/3", 0.5017], ["Ca", "1b", "1/3", "2/3", 0.8648], ["Al", "1c", "2/3", "1/3", 0.4398], ["Al", "1c", "2/3", "1/3", 0.9345], ["Al", "3d", 0.4973, 0.5027, 0.1943], ["Al", "3d", 0.8347, 0.1653, 0.677]], "relaxed_in": "r²SCAN", "before_relaxation": {"source": "a calculated one from the Alexandria database", "space_group": "P3m1", "cell": {"a": 5.787, "c": 9.387}, "sites": [["Ba", "1a", 0, 0, 0], ["Ca", "1a", 0, 0, 0.3671], ["Ca", "1b", "1/3", "2/3", 0.5004], ["Ca", "1b", "1/3", "2/3", 0.8654], ["Al", "1c", "2/3", "1/3", 0.4376], ["Al", "1c", "2/3", "1/3", 0.9372], ["Al", "3d", 0.4962, 0.5038, 0.1931], ["Al", "3d", 0.8358, 0.1642, 0.6766]]}}, "values": {"formation_energy_eV_per_atom": -0.287, "energy_above_hull_meV_per_atom": 59, "cohesive_energy_eV_per_atom": 3.37, "band_gap_eV": 0.0, "states_at_fermi_level_per_eV_per_atom": 0.46, "unenhanced_sommerfeld_coefficient_mJ_per_K2_per_mol_of_atoms": 1.09, "density_g_per_cm3": 2.92, "volume_Å3_per_atom": 22.47, "magnetic_order": "none", "dimensions_of_bonding": 3, "is_polar": true, "nearest_neighbours_Å": {"Al–Al": 2.79, "Ca–Al": 3.31, "Ba–Al": 3.37}, "neighbours": {"Ba": "12 Al (3 at 3.37, 6 at 3.41 and 3 at 3.46 Å) and 4 Ca (1 at 3.47 and 3 at 3.55 Å)", "Ca1": "12 Al (6 at 3.31, 3 at 3.35 and 3 at 3.39 Å), 1 Ba at 3.47 Å and 3 Ca at 3.55 Å", "Ca2": "12 Al (6 at 3.31, 3 at 3.33 and 3 at 3.37 Å) and 4 Ca (1 at 3.42 and 3 at 3.55 Å)", "Ca3": "12 Al (6 at 3.37, 3 at 3.38 and 3 at 3.51 Å), 1 Ca at 3.42 Å and 3 Ba at 3.55 Å", "Al1": "6 Al (3 at 2.79 and 3 at 2.86 Å) and 6 Ca (3 at 3.37 and 3 at 3.39 Å) [icosahedron]", "Al2": "6 Al (3 at 2.95 and 3 at 2.97 Å), 3 Ba at 3.37 Å and 3 Ca at 3.38 Å [icosahedron]", "Al3": "6 Al at 2.83 to 2.97 Å, 4 Ca (2 at 3.31, 1 at 3.33 and 1 at 3.51 Å) and 2 Ba at 3.41 Å [icosahedron]", "Al4": "6 Al at 2.79 to 2.95 Å, 5 Ca (2 at 3.31, 1 at 3.35 and 2 at 3.37 Å) and 1 Ba at 3.46 Å [icosahedron]"}, "lowest_mixture_of_other_formulas": [{"formula": "CaAl2", "space_group": "Fd-3m", "share_of_atoms": 0.75, "formation_energy_eV_per_atom": -0.363, "structure_is_from": "the Materials Project"}, {"formula": "Ba21Al40", "space_group": "P31m", "share_of_atoms": 0.231, "formation_energy_eV_per_atom": -0.298, "structure_is_from": "the Materials Project"}, {"formula": "BaAl4", "space_group": "I4/mmm", "share_of_atoms": 0.019, "formation_energy_eV_per_atom": -0.28, "structure_is_from": "the Materials Project"}], "energy_above_that_mixture_meV_per_atom": 59}, "notes_on_the_results": {"notes": ["Another structure of this formula, one from Alexandria in space group R3m, lies 14 meV per atom below the crystal. That structure has a formation energy of −0.301 eV per atom and 22.4 Å³ per atom, and is listed with 12 atoms in its primitive cell. On its own mesh of k-points, that structure's gap is zero in r²SCAN.", "No lower state came from starting with parallel or opposed spins."]}, "run_times": {"relaxation_and_ground_state": ["The learned potential PET-MAD, first guess at the structure, which DFT may not use (12 atoms): 18 s on 4 vCPUs (AMD EPYC).", "r²SCAN single point, 7 runs (12 atoms): from 20 s (144 k-points, light settings) to 41 s (144 k-points, spin-polarised, light settings) on 4 vCPUs (Intel Xeon), summing to 3.7 min.", "r²SCAN single point, 3 runs: from 7 s (12 atoms, 450 k-points) to 10 s (24 atoms, 72 k-points, spin-polarised, light settings) on 16 vCPUs (AMD EPYC), summing to 26 s.", "r²SCAN relaxation, 2 runs (12 atoms): 8 s (196 k-points, 4 steps) and 10 s (450 k-points, 5 steps) on 16 vCPUs (AMD EPYC).", "r²SCAN single point with band energies (12 atoms, 240 k-points, bands at 117 k-points): 9 s on 16 vCPUs (AMD EPYC).", "Together these used 30 vCPU-minutes."]}}